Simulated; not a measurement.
{"formula": "CdSe", "space_group": "Fm-3m", "property": "Raman spectrum", "method": {"name": "harmonic modes at Γ, from force constants by perturbation theory in r²SCAN", "program": "The DFT code, with our own scripts for the modes and their symmetries", "known_error": "In our tests on 8 metals, half of 23 measured Raman lines were met within 2.1%, but three were 13 to 15% off."}, "notes": ["The k-points can move a metal's low modes far: in our tests a denser mesh raised one by half in one metal, and made a large imaginary one real in another.", "The remaining notes are on the crystal's structure and ground state.", "A real form can lie above another if it is made at high pressure or temperature. DFT can also misrank two forms, as r²SCAN puts rutile above anatase, and hcp Co above bcc."], "caution": "Some of these results are doubtful; see the notes after them.", "values": {"lines_allowed_by_symmetry": 0, "strongest_line_cm-1": null, "strongest_line_percent_of_area": null, "strongest_line_efficiency_1e-9_per_cm_per_sr": 0, "total_efficiency_1e-9_per_cm_per_sr": 0, "lines": [], "optical_modes_by_where_symmetry_allows_them": {"infrared": "T1u"}}, "structure": {"cell": {"a": 5.685}, "sites": [["Cd", "4a", 0, 0, 0], ["Se", "4b", 0.5, 0.5, 0.5]], "relaxed_in": "r²SCAN", "starting_structure": "a calculated one from the Materials Project"}, "ground_state": {"method": "r²SCAN", "program": "dft", "energy_above_hull_meV_per_atom": 104, "magnetic_order": "none"}, "notes_on_the_results": {"notes": ["There is no first-order Raman line. Weaker scattering by pairs of phonons isn't calculated.", "Its harmonic spectrum, by frozen waves, has a mode of 48i cm⁻¹ at L, so the crystal may distort at 0 K, and all of this is for the undistorted structure.", "The remaining notes are on the crystal's structure and ground state.", "The crystal lies 104 meV per atom above another structure of this formula, a measured one (COD 9016056) in space group P6_3mc.", "The ground state's bands, in r²SCAN, touch or overlap only slightly, and that functional can close a real gap."]}, "run_times": {"this_property": ["r²SCAN DFPT Γ-point phonons with their ground state (2 atoms, 16×16×16 k-mesh): 32 s on 16 vCPUs (AMD EPYC)."]}}